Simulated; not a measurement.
{"layers_of": "BH", "formula": "BH", "series": "Only the coverage changes.", "face": "Ir(111)", "about": "Part of a network of reactions for the thermal atomic layer deposition of Ir on itself. The slab was cut from the crystal at rev-vdW-DF2's lattice (a = 3.859 Å), and is 11.1 Å thick, with its lowest 67% of atoms held. In rev-vdW-DF2's tests of this slab with Cl, CO and an adatom, a finer k-mesh than the energies' moved an energy of adsorption by up to 0.02 eV (1.0%), a wider cell (where the site was the same) by 0.05 eV (2.3%), and more held layers by 0.06 eV (2.9%), where the percentages are of those energies' mean size.", "method": "Plane-wave PAW DFT in our DFT code. rev-vdW-DF2 made the structures and vibrations, from starts that learned potentials proposed, and r²SCAN+rVV10, optB88-vdW and RPBE are single points on those structures. optB88-vdW is close kin to rev-vdW-DF2, so their agreement shows little. RPBE has no dispersion, so it binds large fragments too weakly, to the slab and to each other. A star marks what is adsorbed. Energies are electronic, with no zero-point energy unless they say so. PET-MAD ran with D3 dispersion. The slab is Ir96, with its lowest 64 atoms held, in a cell of 1.03 nm² by 27.5 Å, with a dipole correction. Its k-mesh is 2×2 shifted for structures and 3×3 shifted for energies, which are extrapolated from a Gaussian smearing of 0.2 eV. Each energy had a search for lower electronic states. rev-vdW-DF2's also tested for a magnet, and the other methods have spin only where it found one. Each layer is the lowest that was found with every copy whole and touching the slab, and with no atom of the slab over about 1.8 Å from its site. It has to repeat with the cell, so an order that doesn't fit is missed. Copies may not come within bonding distance, of about 1.25 single bonds, except by metal, Si or B atoms, or as bare P. Nothing here tests a layer against breaking up, or against a compound of the film.", "known_errors": ["Against 9 binding energies of H, O and small molecules on Ru, Rh and Ir, derived from measurements, the mean absolute error was 0.33 eV (29% of the mean size) in rev-vdW-DF2, 0.49 (43%) in r²SCAN+rVV10, 0.33 (29%) in optB88-vdW and 0.29 (25%) in RPBE. In rev-vdW-DF2, all of them were too strong. RPBE's error is mostly that of NH₃ and two alkanes, which it binds too weakly or not at all. In rev-vdW-DF2, 7 differences between them of over 0.2 eV (0.61 on average) were 25% off, and 100% had the right sign. So rev-vdW-DF2 missed our pass mark (0.2 eV and 25%, with differences under 50% off and 85% right in sign). Trends between faces are barely tested. No measured case had a halogen, a precursor or a large ligand, or was on Mo or a compound.", "Against the 7 densest layers seen in vacuum on Ru and Rh, the mean absolute error was 0.10 of a layer (17% of the mean size) in rev-vdW-DF2, 0.14 (23%) in r²SCAN+rVV10, 0.10 (17%) in optB88-vdW and 0.08 (14%) in RPBE. Ours end where one more molecule binds by under 30 kT, partly at assumed temperatures, and Cl's and Br's were 56% and 31% too dense in rev-vdW-DF2, though slow sticking may limit the measured ones. Against 2 measured falls of binding with coverage on Ru, the mean absolute error was 0.18 eV (41% of the mean size) in rev-vdW-DF2, 0.15 (34%) in r²SCAN+rVV10, 0.18 (40%) in optB88-vdW and 0.07 (16%) in RPBE. So rev-vdW-DF2 met our pass mark (20% in the layers, and 0.2 eV and 50% in the falls). No measured case was of a large ligand, or on Mo or a compound.", "For 42 random fragments and faces, a search twice as long from another seed differed by 0.010 eV a copy on average over 216 counts (4% of their mean change with coverage), and 0.24 at worst, where no atom of the slab had moved by over 0.8 Å. Where one had, it was 0.037 eV a copy on average over 69 counts (11% of their mean change with coverage), and 0.23 at worst.", "In 54 random cases with no spin in the narrower cells, VASP's r²SCAN+rVV10 gave the changes in a copy's mean energy with coverage within 0.011 eV of this program's on average (2.4% of their mean size), and 0.05 eV at worst."], "search": "At each count the learned potential PET-MAD began 80 to 96 relaxations, of ordered and random arrangements and of changes to the lowest. Another learned potential also ranked the lowest, with short anneals. DFT relaxed up to 4 of each count, and a lower one may exist.", "reaction": "BH3(g) → BH* + H2(g)", "how_to_read": "A further copy's energy is the mean for those added since the row before. Structures have z from the clean slab's highest atom. Distances between copies leave out H. Only the last listed copy vibrates, with everything else still, and it needn't be a typical one.", "clean_face_in_rev-vdW-DF2": {"sides_Å": [[10.91, 0.0], [-5.46, 9.45]], "repeats_of_its_smallest_cell": 16, "work_function_eV": 5.75, "highest_atoms_Å": "Ir 0.00 0.00 -2.18; Ir -1.36 2.36 -2.18; Ir -2.72 4.72 -2.18; Ir -4.09 7.09 -2.18; Ir 2.73 0.00 -2.18; Ir 1.37 2.36 -2.18; Ir 0.00 4.72 -2.18; Ir -1.36 7.09 -2.18; Ir 5.46 0.00 -2.18; Ir 4.10 2.36 -2.18; Ir 2.73 4.72 -2.18; Ir 1.37 7.09 -2.18; Ir 8.19 0.00 -2.18; Ir 6.83 2.36 -2.18; Ir 5.46 4.72 -2.18; Ir 4.10 7.09 -2.18; Ir 0.01 1.57 0.00; Ir -1.35 3.93 0.00; Ir -2.72 6.29 0.00; Ir -4.08 8.66 0.00; Ir 2.74 1.57 0.00; Ir 1.38 3.93 0.00; Ir 0.01 6.29 0.00; Ir -1.35 8.66 0.00; Ir 5.47 1.57 0.00; Ir 4.11 3.93 0.00; Ir 2.74 6.29 0.00; Ir 1.38 8.66 0.00; Ir 8.20 1.57 0.00; Ir 6.83 3.93 0.00; Ir 5.47 6.29 0.00; Ir 4.11 8.66 0.00"}, "layers": [{"copies": 1, "per_nm²": 1.0, "each_further_copy_eV": {"rev-vdW-DF2": -2.21, "r²SCAN+rVV10": -2.37, "optB88-vdW": -2.07, "RPBE": -1.87, "range": "0.50 eV, 23% of their mean size (0.30 eV without RPBE)", "signs": "agree"}, "in_rev-vdW-DF2": {"copies_by_their_bonds": {"B to 3 Ir": 1}, "bonds_to_the_slab_Å": {"B–Ir": "2.11 to 2.12"}, "mean_bader_charge_e": 0.3, "work_function_eV": 5.76, "largest_move_of_a_slab_atom_Å": 0.09, "the_last_copy's_wavenumbers_cm-1": "317 333 560 568 572 2528", "structure_Å": "B -1.33 2.35 1.41; H -1.33 2.35 2.61"}}, {"copies": 4, "per_nm²": 3.9, "each_further_copy_eV": {"rev-vdW-DF2": -2.18, "r²SCAN+rVV10": -2.33, "optB88-vdW": -2.05, "RPBE": -1.84, "range": "0.49 eV, 23% of their mean size (0.28 eV without RPBE)", "signs": "agree"}, "mean_of_all_copies_eV": {"rev-vdW-DF2": -2.19, "r²SCAN+rVV10": -2.34, "optB88-vdW": -2.06, "RPBE": -1.84}, "in_rev-vdW-DF2": {"copies_by_their_bonds": {"B to 3 Ir": 4}, "bonds_to_the_slab_Å": {"B–Ir": "2.10 to 2.15"}, "to_the_nearest_other_copy_Å": "2.80 to 4.70", "mean_bader_charge_e": 0.32, "work_function_eV": 5.79, "largest_move_of_a_slab_atom_Å": 0.13, "the_last_copy's_wavenumbers_cm-1": "293 343 563 608 691 2561", "structure_Å": "B 9.57 2.26 1.46; H 9.52 2.15 2.66; B -4.12 7.13 1.47; H -4.24 7.14 2.66; B 2.76 4.72 1.42; H 2.75 4.72 2.62; B 8.17 4.69 1.50; H 8.02 4.60 2.69"}}, {"copies": 8, "per_nm²": 7.8, "each_further_copy_eV": {"rev-vdW-DF2": -2.15, "r²SCAN+rVV10": -2.29, "optB88-vdW": -2.0, "RPBE": -1.76, "range": "0.53 eV, 26% of their mean size (0.29 eV without RPBE)", "signs": "agree"}, "mean_of_all_copies_eV": {"rev-vdW-DF2": -2.17, "r²SCAN+rVV10": -2.32, "optB88-vdW": -2.03, "RPBE": -1.8}, "in_rev-vdW-DF2": {"copies_by_their_bonds": {"B to 3 Ir": 8}, "bonds_to_the_slab_Å": {"B–Ir": "2.11 to 2.18"}, "to_the_nearest_other_copy_Å": "2.71 to 2.80", "mean_bader_charge_e": 0.34, "work_function_eV": 5.78, "largest_move_of_a_slab_atom_Å": 0.18, "the_last_copy's_wavenumbers_cm-1": "300 363 603 695 720 2587", "structure_Å": "B -1.44 7.19 1.53; H -1.45 7.30 2.72; B 5.49 4.69 1.55; H 5.49 4.72 2.74; B 0.02 4.63 1.57; H 0.02 4.64 2.76; B 8.21 0.08 1.51; H 8.21 0.16 2.71; B 8.20 4.70 1.54; H 8.22 4.75 2.74; B 4.19 7.14 1.58; H 4.20 7.15 2.77; B 1.37 7.15 1.60; H 1.38 7.19 2.79; B 2.76 4.62 1.57; H 2.76 4.62 2.77"}}, {"copies": 10, "per_nm²": 9.7, "each_further_copy_eV": {"rev-vdW-DF2": -2.09, "r²SCAN+rVV10": -2.22, "optB88-vdW": -1.94, "RPBE": -1.68, "range": "0.54 eV, 27% of their mean size (0.28 eV without RPBE)", "signs": "agree"}, "mean_of_all_copies_eV": {"rev-vdW-DF2": -2.15, "r²SCAN+rVV10": -2.3, "optB88-vdW": -2.01, "RPBE": -1.78}, "in_rev-vdW-DF2": {"copies_by_their_bonds": {"B to 3 Ir": 10}, "bonds_to_the_slab_Å": {"B–Ir": "2.11 to 2.19"}, "to_the_nearest_other_copy_Å": "2.63 to 3.06", "mean_bader_charge_e": 0.35, "work_function_eV": 5.77, "largest_move_of_a_slab_atom_Å": 0.19, "the_last_copy's_wavenumbers_cm-1": "294 350 604 701 706 2585", "structure_Å": "B -1.29 7.12 1.57; H -1.28 7.14 2.77; B 1.33 7.18 1.53; H 1.32 7.33 2.72; B 5.47 4.62 1.56; H 5.47 4.61 2.76; B 4.09 7.14 1.58; H 4.09 7.17 2.77; B 8.24 4.61 1.58; H 8.24 4.60 2.78; B 0.02 3.16 1.61; H 0.03 3.16 2.80; B -4.08 7.09 1.61; H -4.06 7.09 2.81; B -2.64 9.55 1.54; H -2.63 9.67 2.73; B 5.40 9.54 1.58; H 5.38 9.56 2.78; B 2.71 4.62 1.57; H 2.72 4.61 2.76"}}, {"copies": 12, "per_nm²": 11.6, "each_further_copy_eV": {"rev-vdW-DF2": -1.97, "r²SCAN+rVV10": -2.08, "optB88-vdW": -1.79, "RPBE": -1.51, "range": "0.57 eV, 31% of their mean size (0.29 eV without RPBE)", "signs": "agree"}, "mean_of_all_copies_eV": {"rev-vdW-DF2": -2.12, "r²SCAN+rVV10": -2.26, "optB88-vdW": -1.97, "RPBE": -1.73}, "in_rev-vdW-DF2": {"copies_by_their_bonds": {"B to 3 Ir": 12}, "bonds_to_the_slab_Å": {"B–Ir": "2.12 to 2.19"}, "to_the_nearest_other_copy_Å": "2.73", "mean_bader_charge_e": 0.36, "work_function_eV": 5.71, "largest_move_of_a_slab_atom_Å": 0.18, "the_last_copy's_wavenumbers_cm-1": "357 368 615 748 761 2599", "structure_Å": "B 0.01 4.86 1.55; H 0.01 5.01 2.74; B 5.47 4.86 1.55; H 5.47 5.01 2.74; B -2.72 4.86 1.55; H -2.72 5.02 2.74; B 2.74 4.86 1.55; H 2.74 5.02 2.74; B 10.93 -0.13 1.57; H 10.93 -0.12 2.76; B 5.47 -0.13 1.57; H 5.48 -0.12 2.76; B 8.20 -0.13 1.57; H 8.21 -0.12 2.76; B 2.75 -0.13 1.57; H 2.75 -0.12 2.76; B 6.84 2.36 1.62; H 6.84 2.37 2.81; B 1.38 2.36 1.62; H 1.38 2.37 2.81; B 4.11 2.36 1.62; H 4.11 2.37 2.81; B -1.35 2.36 1.62; H -1.35 2.37 2.81"}}, {"copies": 14, "per_nm²": 13.6, "each_further_copy_eV": {"rev-vdW-DF2": -1.97, "r²SCAN+rVV10": -2.09, "optB88-vdW": -1.8, "RPBE": -1.52, "range": "0.57 eV, 31% of their mean size (0.29 eV without RPBE)", "signs": "agree"}, "mean_of_all_copies_eV": {"rev-vdW-DF2": -2.1, "r²SCAN+rVV10": -2.24, "optB88-vdW": -1.95, "RPBE": -1.7}, "in_rev-vdW-DF2": {"copies_by_their_bonds": {"B to 3 Ir": 14}, "bonds_to_the_slab_Å": {"B–Ir": "2.11 to 2.16"}, "to_the_nearest_other_copy_Å": "2.63 to 3.04", "mean_bader_charge_e": 0.36, "work_function_eV": 5.69, "largest_move_of_a_slab_atom_Å": 0.18, "the_last_copy's_wavenumbers_cm-1": "346 380 614 726 767 2598", "structure_Å": "B 0.02 4.83 1.59; H 0.02 4.86 2.78; B 5.47 4.72 1.62; H 5.47 4.72 2.81; B -2.69 4.78 1.59; H -2.69 4.80 2.79; B 2.73 4.78 1.59; H 2.74 4.80 2.78; B 5.47 9.43 1.59; H 5.48 9.42 2.79; B 0.02 7.87 1.61; H 0.02 7.86 2.81; B 2.64 9.38 1.59; H 2.63 9.37 2.78; B -2.61 9.38 1.59; H -2.59 9.37 2.78; B 6.79 2.31 1.59; H 6.77 2.30 2.79; B 1.39 2.36 1.59; H 1.40 2.36 2.79; B 4.16 2.31 1.59; H 4.18 2.30 2.78; B -1.35 2.36 1.60; H -1.36 2.36 2.79; B 6.90 7.06 1.59; H 6.92 7.05 2.78; B 4.04 7.06 1.59; H 4.03 7.05 2.78"}}, {"copies": 16, "per_nm²": 15.5, "each_further_copy_eV": {"rev-vdW-DF2": -1.89, "r²SCAN+rVV10": -2.0, "optB88-vdW": -1.66, "RPBE": -1.38, "range": "0.62 eV, 36% of their mean size (0.34 eV without RPBE)", "signs": "agree"}, "mean_of_all_copies_eV": {"rev-vdW-DF2": -2.08, "r²SCAN+rVV10": -2.21, "optB88-vdW": -1.91, "RPBE": -1.66}, "in_rev-vdW-DF2": {"copies_by_their_bonds": {"B to 3 Ir": 16}, "bonds_to_the_slab_Å": {"B–Ir": "2.14"}, "to_the_nearest_other_copy_Å": "2.73", "mean_bader_charge_e": 0.37, "work_function_eV": 5.6, "largest_move_of_a_slab_atom_Å": 0.16, "the_last_copy's_wavenumbers_cm-1": "382 385 622 772 773 2603", "structure_Å": "B 4.10 7.08 1.60; H 4.11 7.08 2.79; B 8.20 4.72 1.60; H 8.20 4.72 2.80; B 2.74 4.72 1.60; H 2.74 4.72 2.79; B 1.38 7.08 1.60; H 1.38 7.08 2.80; B 9.56 2.35 1.60; H 9.56 2.35 2.79; B -1.35 7.08 1.60; H -1.35 7.08 2.79; B 1.38 2.35 1.60; H 1.38 2.35 2.79; B 2.74 9.44 1.60; H 2.74 9.44 2.79; B 0.01 4.72 1.60; H 0.01 4.72 2.79; B 0.01 9.44 1.60; H 0.01 9.44 2.80; B 5.47 9.44 1.60; H 5.47 9.44 2.79; B -2.72 9.44 1.60; H -2.71 9.44 2.80; B 4.10 2.35 1.60; H 4.11 2.35 2.80; B 5.47 4.72 1.60; H 5.47 4.72 2.80; B -4.08 7.08 1.60; H -4.08 7.08 2.80; B 6.83 2.35 1.60; H 6.84 2.35 2.80"}}, {"copies": 18, "per_nm²": 17.4, "each_further_copy_eV": {"rev-vdW-DF2": -0.02, "r²SCAN+rVV10": -0.03, "optB88-vdW": 0.19, "RPBE": 0.34, "range": "0.37 eV, 255% of their mean size (0.22 eV without RPBE)", "signs": "too near zero to tell"}, "mean_of_all_copies_eV": {"rev-vdW-DF2": -1.85, "r²SCAN+rVV10": -1.96, "optB88-vdW": -1.68, "RPBE": -1.44}, "in_rev-vdW-DF2": {"copies_by_their_bonds": {"B to 3 Ir": 16, "B to 1 Ir": 2}, "bonds_to_the_slab_Å": {"B–Ir": "2.06 to 2.46"}, "to_the_nearest_other_copy_Å": "1.67 to 2.71", "contacts_of_bonding_length_between_copies": {"B–B": 4, "B–H": 3}, "mean_bader_charge_e": 0.32, "work_function_eV": 5.07, "largest_move_of_a_slab_atom_Å": 0.48, "the_last_copy_is_bonded": "B to 3 Ir", "the_last_copy's_wavenumbers_cm-1": "396 460 641 776 897 2575", "structure_Å": "B 0.01 4.72 1.57; H -0.01 4.74 2.76; B -2.54 9.52 1.54; H -2.45 9.38 2.82; B 5.49 0.01 1.57; H 5.49 0.01 2.77; B 8.22 4.68 1.58; H 8.24 4.60 2.78; B -3.59 8.62 2.66; H -4.19 8.99 3.62; B 5.77 6.13 2.51; H 5.18 6.37 3.52; B 8.14 0.03 1.57; H 8.11 0.04 2.76; B 2.72 4.73 1.59; H 2.73 4.76 2.79; B 9.55 2.39 1.58; H 9.54 2.42 2.77; B 5.52 4.66 1.50; H 5.83 4.76 2.74; B 3.90 7.19 1.60; H 3.65 7.38 2.74; B 10.67 0.13 1.64; H 10.44 0.21 2.80; B 1.36 2.37 1.59; H 1.36 2.35 2.79; B 4.14 2.35 1.60; H 4.15 2.34 2.80; B 6.83 2.37 1.57; H 6.82 2.38 2.76; B 1.35 7.08 1.56; H 1.32 7.07 2.75; B -3.81 6.94 1.91; H -3.06 7.49 2.96; B -1.24 7.07 1.56; H -1.13 7.09 2.75"}}, {"copies": 22, "per_nm²": 21.3, "each_further_copy_eV": {"rev-vdW-DF2": -0.03, "r²SCAN+rVV10": 0.03, "optB88-vdW": 0.18, "RPBE": 0.32, "range": "0.35 eV, 250% of their mean size (0.21 eV without RPBE)", "signs": "too near zero to tell"}, "mean_of_all_copies_eV": {"rev-vdW-DF2": -1.52, "r²SCAN+rVV10": -1.6, "optB88-vdW": -1.34, "RPBE": -1.12}, "in_rev-vdW-DF2": {"copies_by_their_bonds": {"B to 3 Ir": 13, "B to 2 Ir": 7, "no bond to the slab": 1, "B to 1 Ir": 1}, "bonds_to_the_slab_Å": {"B–Ir": "2.07 to 2.57"}, "to_the_nearest_other_copy_Å": "1.72 to 2.39", "contacts_of_bonding_length_between_copies": {"B–B": 21, "B–H": 2}, "mean_bader_charge_e": 0.21, "work_function_eV": 5.07, "largest_move_of_a_slab_atom_Å": 0.66, "the_last_copy_is_bonded": "B to 2 Ir", "the_last_copy's_wavenumbers_cm-1": "478 526 640 816 871 2605", "structure_Å": "B 1.28 7.25 1.62; H 1.18 7.45 2.79; B 1.37 0.95 1.59; H 1.28 1.12 2.77; B 5.44 0.03 1.48; H 5.42 0.03 2.67; B 5.49 6.25 2.71; H 5.51 6.23 3.91; B 4.45 9.24 2.83; H 3.84 9.06 3.83; B 2.57 3.17 1.62; H 2.36 3.14 2.79; B 6.73 2.36 1.58; H 6.60 2.17 2.74; B -0.28 2.92 1.72; H 0.26 3.21 2.74; B -3.87 7.15 2.10; H -3.26 7.51 3.08; B 3.92 5.32 2.07; H 3.33 4.94 3.04; B 3.89 7.08 2.15; H 3.25 7.28 3.14; B 2.37 9.55 1.65; H 2.13 9.66 2.81; B -1.27 7.25 1.62; H -1.16 7.45 2.78; B 5.51 4.48 2.03; H 5.47 3.80 3.01; B 5.50 7.95 2.03; H 5.65 8.79 3.09; B -1.27 5.35 1.66; H -1.16 5.21 2.83; B 2.95 -0.03 1.61; H 3.16 -0.03 2.78; B 7.05 5.36 2.04; H 7.65 4.96 3.00; B 4.22 2.23 1.61; H 4.31 2.05 2.79; B 1.31 5.34 1.63; H 1.20 5.17 2.80; B 9.77 1.34 1.73; H 10.18 1.04 2.97; B 8.89 2.81 1.90; H 8.44 3.18 2.93"}}, {"copies": 24, "per_nm²": 23.3, "each_further_copy_eV": {"rev-vdW-DF2": 0.46, "r²SCAN+rVV10": 0.39, "optB88-vdW": 0.66, "RPBE": 0.95, "range": "0.56 eV, 91% of their mean size (0.27 eV without RPBE)", "signs": "agree"}, "mean_of_all_copies_eV": {"rev-vdW-DF2": -1.35, "r²SCAN+rVV10": -1.43, "optB88-vdW": -1.17, "RPBE": -0.95}, "in_rev-vdW-DF2": {"copies_by_their_bonds": {"B to 3 Ir": 16, "B to 1 Ir": 7, "no bond to the slab": 1}, "bonds_to_the_slab_Å": {"B–Ir": "2.03 to 2.59"}, "to_the_nearest_other_copy_Å": "1.61 to 2.45", "contacts_of_bonding_length_between_copies": {"B–B": 18, "B–H": 8}, "mean_bader_charge_e": 0.22, "work_function_eV": 4.36, "largest_move_of_a_slab_atom_Å": 0.57, "the_last_copy_is_bonded": "B to 1 Ir", "the_last_copy's_wavenumbers_cm-1": "493 577 672 857 932 2581", "structure_Å": "B 8.66 2.00 2.81; H 8.20 1.63 3.84; B 9.70 2.25 1.61; H 9.78 1.38 2.71; B 1.17 2.49 1.55; H 0.94 2.63 2.72; B -1.24 6.86 1.75; H -0.88 6.45 2.82; B -3.02 6.83 2.68; H -3.10 6.07 3.60; B 6.63 2.44 1.54; H 6.39 2.54 2.71; B 5.62 4.73 1.53; H 5.89 4.91 2.68; B 2.64 4.62 1.51; H 2.53 4.38 2.76; B 0.21 0.09 1.51; H 0.39 0.22 2.69; B 1.26 7.10 1.52; H 1.07 7.23 2.70; B 2.62 9.36 1.52; H 2.48 8.96 2.75; B 6.65 7.15 1.44; H 6.53 7.20 2.70; B -2.14 8.29 2.76; H -1.50 8.66 3.71; B 3.18 2.06 2.64; H 2.60 1.59 3.58; B 3.67 3.65 2.56; H 4.28 4.11 3.48; B -2.97 9.38 1.57; H -3.12 9.24 2.83; B 4.20 6.94 1.60; H 4.31 6.09 2.70; B 4.26 1.07 1.62; H 4.34 1.37 2.85; B 3.22 6.75 2.87; H 2.80 6.38 3.92; B 3.66 8.40 2.58; H 4.26 8.83 3.52; B 5.77 0.04 1.63; H 6.02 0.09 2.81; B 0.24 4.82 1.54; H 0.46 4.90 2.70; B -2.86 4.59 1.51; H -3.02 4.18 2.73; B -1.81 3.68 2.59; H -1.25 4.17 3.52"}}], "denser_layers": "The search stopped at our limit of 24 copies a nm². The last rows may lie past any real saturation.", "whether_the_methods_agree_on_further_copies": {"margin_eV": 0.05, "on_each_member's_sign": {"agree": 8, "disagree": 0, "too_close_to_tell": 2}, "on_each_pair's_order": {"agree": 41, "disagree": 0, "too_close_to_tell": 4}}, "run_times": ["a search for a fragment's layers with the learned potential PET-MAD (144 atoms): 3,359 s on 16 vCPUs (AMD EPYC).", "anneals by molecular dynamics, and relaxations with a learned potential, and not DFT, 10 runs (98 to 144 atoms): 91 to 123 s each on one shared H100.", "relaxations with a learned potential, and not DFT, 10 runs (98 to 144 atoms): 1 to 2 s each on one shared H100.", "rev-vdW-DF2 relaxation of a slab in our DFT code, 37 runs (96 to 144 atoms): 56 to 150 s each on 16 vCPUs (AMD EPYC).", "rev-vdW-DF2 single point on a slab in our DFT code, with a search for lower electronic states, 12 runs (96 to 144 atoms): 30 to 761 s each on 16 vCPUs (AMD EPYC).", "r²SCAN+rVV10 single point on a slab in our DFT code, with a search for lower electronic states, 11 runs (96 to 144 atoms): 206 to 373 s each on 16 vCPUs (AMD EPYC).", "optB88-vdW single point on a slab in our DFT code, with a search for lower electronic states, 11 runs (96 to 144 atoms): 52 to 110 s each on 16 vCPUs (AMD EPYC).", "RPBE single point on a slab in our DFT code, with a search for lower electronic states, 11 runs (96 to 144 atoms): 39 to 65 s each on 16 vCPUs (AMD EPYC).", "rev-vdW-DF2 force constants of an adsorbate by finite differences in our DFT code, 10 runs (98 to 144 atoms): 196 to 341 s each on 16 vCPUs (AMD EPYC)."]}